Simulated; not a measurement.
{"formula": "Mg2In8Ga", "space_group": "P4/mmm", "property": "relaxed structure and formation energy", "method": {"name": "r²SCAN", "program": "dft", "known_error": "On alloys and other crystals with few anions or none in our tests, it missed measured formation enthalpies by 0.05 eV per atom and volumes by 1.5% on average. Its competing phases and elements may have used any of our builds. Put on one zero, their energies agreed within 0.13 meV per atom in nine of ten, but about one magnetic run in fifty ended in another state."}, "notes": ["A learned potential took the relaxation's first steps, and DFT finished it. No distortion of lower symmetry was looked for, except any that an order of spins or orbitals brings, so the crystal may be unstable against one.", "The hull is built from a list of measured and predicted phases of these elements, in the same method. Most of those were relaxed by a learned potential and then loosely by DFT, which in a few left the potential's cell as it was.", "The states at the Fermi level are averaged over about 0.1 eV.", "A label such as In1 counts that element's sites, in the structure's order.", "The formation energy is relative to hcp Mg, tetragonal In and α-Ga.", "Our list of phases has no other structure of this formula, so none was compared."], "values": {"formation_energy_eV_per_atom": -0.03, "energy_above_hull_meV_per_atom": 48, "cohesive_energy_eV_per_atom": 2.34, "band_gap_eV": 0.0, "states_at_fermi_level_per_eV_per_atom": 0.38, "unenhanced_sommerfeld_coefficient_mJ_per_K2_per_mol_of_atoms": 0.89, "density_g_per_cm3": 6.36, "volume_Å3_per_atom": 24.62, "magnetic_order": "none", "dimensions_of_bonding": 3, "is_polar": false, "nearest_neighbours_Å": {"In–Ga": 2.95, "Mg–In": 3.21, "In–In": 3.23}, "neighbours": {"Mg": "12 In (4 at 3.21, 4 at 3.23 and 4 at 3.30 Å) [cuboctahedron]", "In1": "4 Mg at 3.21 Å and 8 In (4 at 3.23 and 4 at 3.28 Å) [cuboctahedron]", "In2": "8 In (4 at 3.23 and 4 at 3.28 Å) and 4 Mg at 3.23 Å [cuboctahedron]", "In3": "2 Ga at 2.95 Å, 7 In (6 at 3.23 and 1 at 3.73 Å) and 2 Mg at 3.30 Å", "Ga": "8 In at 2.95 Å [cube]"}, "lowest_mixture_of_other_formulas": [{"formula": "In", "space_group": "Cmce", "share_of_atoms": 0.409, "formation_energy_eV_per_atom": -0.019, "lies_below_the_elements_reference": true, "structure_is_by_analogy": true}, {"formula": "Mg2In5", "space_group": "P4/mbm", "share_of_atoms": 0.318, "formation_energy_eV_per_atom": -0.096, "structure_is_by_analogy": true}, {"formula": "MgInGa", "space_group": "F-43m", "share_of_atoms": 0.273, "formation_energy_eV_per_atom": -0.144, "structure_is_from": "Alexandria"}], "energy_above_that_mixture_meV_per_atom": 48}, "structure": {"cell": {"a": 4.561, "c": 13.016}, "sites": [["Mg", "2g", 0, 0, 0.3266], ["In", "2e", 0, 0.5, 0.5], ["In", "2h", 0.5, 0.5, 0.3184], ["In", "4i", 0, 0.5, 0.1432], ["Ga", "1a", 0, 0, 0]], "relaxed_in": "r²SCAN", "before_relaxation": {"source": "a calculated one from the Alexandria database", "space_group": "P4/mmm", "cell": {"a": 4.692, "c": 12.875}, "sites": [["Mg", "2g", 0, 0, 0.3263], ["In", "2e", 0, 0.5, 0.5], ["In", "2h", 0.5, 0.5, 0.3182], ["In", "4i", 0, 0.5, 0.1418], ["Ga", "1a", 0, 0, 0]]}}, "notes_on_the_results": {"notes": ["No moments survive from a start with parallel spins."]}, "run_times": {"relaxation_and_ground_state": ["The learned potential PET-MAD, first guess at the structure, which DFT may not use (11 atoms): 14 s on 4 vCPUs (AMD EPYC).", "r²SCAN single point, 4 runs (11 atoms): from 8 s (128 k-points, light settings) to 15 s (324 k-points) on 4 vCPUs (AMD EPYC), summing to 51 s.", "r²SCAN relaxation, 2 runs (11 atoms): 12 s (128 k-points, 8 steps) and 15 s (324 k-points, 6 steps) on 16 vCPUs (AMD EPYC).", "r²SCAN single point with band energies (11 atoms, 243 k-points, bands at 103 k-points): 11 s on 16 vCPUs (AMD EPYC).", "Together these used 14 vCPU-minutes."]}}